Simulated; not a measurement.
{"series": "the vacancy at site 85 in a stack of HfO₂/SiO₂ on Si(001), and in stacks of the same bonding, by the channel's share of Ge", "what_changes": "the channel's share of Ge", "about": "These values are gathered from the members' own records, and the series may have further members that aren't given here. A pair of members is compared in the methods that have both. The methods disagree on it if two put it in opposite orders, each by more than any stated margin, and it's otherwise too close to tell if one is within that margin. Signs are counted likewise. A percentage is null where the mean size is within the margin. Agreement between methods doesn't show that they're right.", "quantities": [{"quantity": "the level +1/0, in eV over the valence edge that each member names", "methods_and_checks": ["Plane-wave PAW DFT, with waves that fade out about a cutoff of 510 eV and end at 561, the one k-point (¼, ¼, ¼) and 0.01 eV of Gaussian smearing. The meta-GGA r²SCAN and the screened hybrid HSE06 each relaxed all the atoms, at a fixed lattice. Each cell is a periodic stack of 200 to 350 atoms or so, and a charge's images are corrected for in a model of layered dielectrics. Each charge has the lowest form that a search found near that site with the charge kept at the defect. Where a level lies outside the stack's gap, one of its charges is only metastable, and may lie several eV over a form that gives its carrier to the bands. A layer's band edges are calculated apart, in the same functional on a k-mesh, and lined up by the potential at its inner atoms. They are the bulk material's, and lack a thin layer's confinement, though a monolayer's are those of the lone sheet. A crystal's have r²SCAN's shift from spin–orbit coupling, which nothing else has, and a glass's lie in the tails of its bands. Against 10 measured levels of dangling bonds at Si and SiC under SiO₂, HSE06 was 0.58 eV off on average (28% of the gap). That failed our check, as it did no better between like cases than predicting no change. On Si its +1/0 levels were on average 0.31 eV too low (28%), and its 0/−1 levels 0.13 eV too high (12%). On SiC those of a C adatom over a second-layer C, which may not be the measured centre, were 2.01 eV too high (62%). Against 46 measured levels of main-group defects in bulk crystals, placed in the middle of such stacks' channels, HSE06 gave a value for 43, and was 0.13 eV off on average (7% of the gap). That missed our marks, but beat predicting no change between like cases. Against 24 measured levels of transition metals placed likewise, HSE06 was 0.18 eV off on average (13% of the gap). That passed our check. Against 9 measured levels in insulators, which are less surely assigned, HSE06 gave a value for 7, and was 0.54 eV off on average (8% of the insulator's calculated gap), mostly too low. That missed our marks, but beat predicting no change between like cases. Against 36 measured valence offsets at insulators, HSE06 was 0.73 eV off on average (36% of their size), mostly too low. That missed our marks, but beat predicting no change between like cases. HSE06's isotropic hyperfine couplings were a median of 22% from 9 measured ones. That missed our marks, but beat predicting no change between like cases."], "members": [{"member": "0%: a vacancy of Si, 1.7 Å into the Si from interface 1, the upper (001) face of Si under SiO₂ (at Si85, which was bonded to four Si), from the valence edge of Si", "note": "In r²SCAN charge +1 lies 0.70 eV lower, by its relaxation alone, once the defect has moved to a site nearby, which isn't counted here. In HSE06's charge +2 and +1 a neighbouring O has moved into the vacant site and left its own, which makes another defect. So a level between such a charge and another joins two different defects. In HSE06 these atoms have left their sites in the clean stack, by up to 2.6 Å: in charge +1, O97; in charge 0, −1 and −2, O99. The energies and levels of such a charge include that rearrangement. A cell of twice the area moves HSE06's energy of charge −2 by +0.26 eV, so the values aren't converged to better than that.", "HSE06": 0.39, "HISS": 0.73, "TASK": 0.08, "r²SCAN": 0.04}, {"member": "25%: a vacancy of Si, 1.7 Å into the Si₀.₇₅Ge₀.₂₅ from interface 1, the upper (001) face of Si₀.₇₅Ge₀.₂₅ under SiO₂ (at Si85, which was bonded to three Si and one Ge), from the valence edge of Si₀.₇₅Ge₀.₂₅", "note": "In r²SCAN charge 0 lies 1.12 eV lower, by its relaxation alone, once the defect has moved to a site nearby, which isn't counted here. In r²SCAN charge −2 lies 0.12 eV lower, by its relaxation alone, once the defect has moved to a site nearby, which isn't counted here. In HSE06 these atoms have left their sites in the clean stack, by up to 2.4 Å: in charge 0, −1 and −2, O99. The energies and levels of such a charge include that rearrangement. A cell of twice the area moves HSE06's energy of charge −2 by +0.26 eV, so the values aren't converged to better than that.", "HSE06": -0.3, "HISS": -0.12, "TASK": -0.36, "r²SCAN": -0.5}, {"member": "50%: a vacancy of Ge, 1.7 Å into the Si₀.₅Ge₀.₅ from interface 1, the upper (001) face of Si₀.₅Ge₀.₅ under SiO₂ (at Ge85, which was bonded to four Si), from the valence edge of Si₀.₅Ge₀.₅", "note": "In HSE06's charge +1 every held start rebonded, so that the defect left the site at which it was made, or spread into the glass. A level to a charge that stayed includes that rearrangement, which needn't be undone when the carrier returns. In r²SCAN charge −2 lies 0.31 eV lower, by its relaxation alone, once the defect has moved to a site nearby, which isn't counted here. In HSE06 these atoms have left their sites in the clean stack, by up to 2.2 Å: in charge 0, −1 and −2, O99. The energies and levels of such a charge include that rearrangement. A cell of twice the area moves HSE06's energy of charge +1 by +0.35 eV and −2 by +0.31 eV, so the values aren't converged to better than that.", "HSE06": -0.47, "HISS": -0.48, "TASK": -0.3, "r²SCAN": -0.47}], "agreement": {"margin": 0.05, "HISS against HSE06": {"on_each_member's_sign": {"agree": 3, "disagree": 0}, "on_each_pair's_order": {"agree": 3, "disagree": 0}, "mean_difference": 0.17, "mean_absolute_difference_as_percent_of_the_mean_size": 45.7, "mean_absolute_difference_in_changes_between_members_as_percent_of_their_mean_size": 40.7}, "TASK against HSE06": {"on_each_member's_sign": {"agree": 3, "disagree": 0}, "on_each_pair's_order": {"agree": 2, "disagree": 1}, "mean_difference": -0.0667, "mean_absolute_difference_as_percent_of_the_mean_size": 46.6, "mean_absolute_difference_in_changes_between_members_as_percent_of_their_mean_size": 55.8}, "r²SCAN against HSE06": {"on_each_member's_sign": {"agree": 2, "disagree": 0, "too_close_to_tell": 1}, "on_each_pair's_order": {"agree": 2, "disagree": 0, "too_close_to_tell": 1}, "mean_difference": -0.183, "mean_absolute_difference_as_percent_of_the_mean_size": 47.4, "mean_absolute_difference_in_changes_between_members_as_percent_of_their_mean_size": 40.7}}}, {"quantity": "the level 0/−1, in eV over the valence edge that each member names", "methods_and_checks": ["Plane-wave PAW DFT, with waves that fade out about a cutoff of 510 eV and end at 561, the one k-point (¼, ¼, ¼) and 0.01 eV of Gaussian smearing. The meta-GGA r²SCAN and the screened hybrid HSE06 each relaxed all the atoms, at a fixed lattice. Each cell is a periodic stack of 200 to 350 atoms or so, and a charge's images are corrected for in a model of layered dielectrics. Each charge has the lowest form that a search found near that site with the charge kept at the defect. Where a level lies outside the stack's gap, one of its charges is only metastable, and may lie several eV over a form that gives its carrier to the bands. A layer's band edges are calculated apart, in the same functional on a k-mesh, and lined up by the potential at its inner atoms. They are the bulk material's, and lack a thin layer's confinement, though a monolayer's are those of the lone sheet. A crystal's have r²SCAN's shift from spin–orbit coupling, which nothing else has, and a glass's lie in the tails of its bands. Against 10 measured levels of dangling bonds at Si and SiC under SiO₂, HSE06 was 0.58 eV off on average (28% of the gap). That failed our check, as it did no better between like cases than predicting no change. On Si its +1/0 levels were on average 0.31 eV too low (28%), and its 0/−1 levels 0.13 eV too high (12%). On SiC those of a C adatom over a second-layer C, which may not be the measured centre, were 2.01 eV too high (62%). Against 46 measured levels of main-group defects in bulk crystals, placed in the middle of such stacks' channels, HSE06 gave a value for 43, and was 0.13 eV off on average (7% of the gap). That missed our marks, but beat predicting no change between like cases. Against 24 measured levels of transition metals placed likewise, HSE06 was 0.18 eV off on average (13% of the gap). That passed our check. Against 9 measured levels in insulators, which are less surely assigned, HSE06 gave a value for 7, and was 0.54 eV off on average (8% of the insulator's calculated gap), mostly too low. That missed our marks, but beat predicting no change between like cases. Against 36 measured valence offsets at insulators, HSE06 was 0.73 eV off on average (36% of their size), mostly too low. That missed our marks, but beat predicting no change between like cases. HSE06's isotropic hyperfine couplings were a median of 22% from 9 measured ones. That missed our marks, but beat predicting no change between like cases."], "members": [{"member": "0%: a vacancy of Si, 1.7 Å into the Si from interface 1, the upper (001) face of Si under SiO₂ (at Si85, which was bonded to four Si), from the valence edge of Si", "note": "In r²SCAN charge +1 lies 0.70 eV lower, by its relaxation alone, once the defect has moved to a site nearby, which isn't counted here. In HSE06's charge +2 and +1 a neighbouring O has moved into the vacant site and left its own, which makes another defect. So a level between such a charge and another joins two different defects. In HSE06 these atoms have left their sites in the clean stack, by up to 2.6 Å: in charge +1, O97; in charge 0, −1 and −2, O99. The energies and levels of such a charge include that rearrangement. A cell of twice the area moves HSE06's energy of charge −2 by +0.26 eV, so the values aren't converged to better than that.", "HSE06": 0.65, "HISS": 0.84, "TASK": 0.47, "r²SCAN": 0.39}, {"member": "25%: a vacancy of Si, 1.7 Å into the Si₀.₇₅Ge₀.₂₅ from interface 1, the upper (001) face of Si₀.₇₅Ge₀.₂₅ under SiO₂ (at Si85, which was bonded to three Si and one Ge), from the valence edge of Si₀.₇₅Ge₀.₂₅", "note": "In r²SCAN charge 0 lies 1.12 eV lower, by its relaxation alone, once the defect has moved to a site nearby, which isn't counted here. In r²SCAN charge −2 lies 0.12 eV lower, by its relaxation alone, once the defect has moved to a site nearby, which isn't counted here. In HSE06 these atoms have left their sites in the clean stack, by up to 2.4 Å: in charge 0, −1 and −2, O99. The energies and levels of such a charge include that rearrangement. A cell of twice the area moves HSE06's energy of charge −2 by +0.26 eV, so the values aren't converged to better than that.", "HSE06": 0.4, "HISS": 0.56, "TASK": 0.21, "r²SCAN": 0.14}, {"member": "50%: a vacancy of Ge, 1.7 Å into the Si₀.₅Ge₀.₅ from interface 1, the upper (001) face of Si₀.₅Ge₀.₅ under SiO₂ (at Ge85, which was bonded to four Si), from the valence edge of Si₀.₅Ge₀.₅", "note": "In HSE06's charge +1 every held start rebonded, so that the defect left the site at which it was made, or spread into the glass. A level to a charge that stayed includes that rearrangement, which needn't be undone when the carrier returns. In r²SCAN charge −2 lies 0.31 eV lower, by its relaxation alone, once the defect has moved to a site nearby, which isn't counted here. In HSE06 these atoms have left their sites in the clean stack, by up to 2.2 Å: in charge 0, −1 and −2, O99. The energies and levels of such a charge include that rearrangement. A cell of twice the area moves HSE06's energy of charge +1 by +0.35 eV and −2 by +0.31 eV, so the values aren't converged to better than that.", "HSE06": 0.24, "HISS": 0.42, "TASK": 0.11, "r²SCAN": 0.0}], "agreement": {"margin": 0.05, "HISS against HSE06": {"on_each_member's_sign": {"agree": 3, "disagree": 0}, "on_each_pair's_order": {"agree": 3, "disagree": 0}, "mean_difference": 0.177, "mean_absolute_difference_as_percent_of_the_mean_size": 41.1, "mean_absolute_difference_in_changes_between_members_as_percent_of_their_mean_size": 7.3}, "TASK against HSE06": {"on_each_member's_sign": {"agree": 3, "disagree": 0}, "on_each_pair's_order": {"agree": 3, "disagree": 0}, "mean_difference": -0.167, "mean_absolute_difference_as_percent_of_the_mean_size": 38.8, "mean_absolute_difference_in_changes_between_members_as_percent_of_their_mean_size": 14.6}, "r²SCAN against HSE06": {"on_each_member's_sign": {"agree": 2, "disagree": 0, "too_close_to_tell": 1}, "on_each_pair's_order": {"agree": 3, "disagree": 0}, "mean_difference": -0.253, "mean_absolute_difference_as_percent_of_the_mean_size": 58.9, "mean_absolute_difference_in_changes_between_members_as_percent_of_their_mean_size": 4.9}}}, {"quantity": "the level −1/−2, in eV over the valence edge that each member names", "methods_and_checks": ["Plane-wave PAW DFT, with waves that fade out about a cutoff of 510 eV and end at 561, the one k-point (¼, ¼, ¼) and 0.01 eV of Gaussian smearing. The meta-GGA r²SCAN and the screened hybrid HSE06 each relaxed all the atoms, at a fixed lattice. Each cell is a periodic stack of 200 to 350 atoms or so, and a charge's images are corrected for in a model of layered dielectrics. Each charge has the lowest form that a search found near that site with the charge kept at the defect. Where a level lies outside the stack's gap, one of its charges is only metastable, and may lie several eV over a form that gives its carrier to the bands. A layer's band edges are calculated apart, in the same functional on a k-mesh, and lined up by the potential at its inner atoms. They are the bulk material's, and lack a thin layer's confinement, though a monolayer's are those of the lone sheet. A crystal's have r²SCAN's shift from spin–orbit coupling, which nothing else has, and a glass's lie in the tails of its bands. Against 10 measured levels of dangling bonds at Si and SiC under SiO₂, HSE06 was 0.58 eV off on average (28% of the gap). That failed our check, as it did no better between like cases than predicting no change. On Si its +1/0 levels were on average 0.31 eV too low (28%), and its 0/−1 levels 0.13 eV too high (12%). On SiC those of a C adatom over a second-layer C, which may not be the measured centre, were 2.01 eV too high (62%). Against 46 measured levels of main-group defects in bulk crystals, placed in the middle of such stacks' channels, HSE06 gave a value for 43, and was 0.13 eV off on average (7% of the gap). That missed our marks, but beat predicting no change between like cases. Against 24 measured levels of transition metals placed likewise, HSE06 was 0.18 eV off on average (13% of the gap). That passed our check. Against 9 measured levels in insulators, which are less surely assigned, HSE06 gave a value for 7, and was 0.54 eV off on average (8% of the insulator's calculated gap), mostly too low. That missed our marks, but beat predicting no change between like cases. Against 36 measured valence offsets at insulators, HSE06 was 0.73 eV off on average (36% of their size), mostly too low. That missed our marks, but beat predicting no change between like cases. HSE06's isotropic hyperfine couplings were a median of 22% from 9 measured ones. That missed our marks, but beat predicting no change between like cases."], "members": [{"member": "0%: a vacancy of Si, 1.7 Å into the Si from interface 1, the upper (001) face of Si under SiO₂ (at Si85, which was bonded to four Si), from the valence edge of Si", "note": "In r²SCAN charge +1 lies 0.70 eV lower, by its relaxation alone, once the defect has moved to a site nearby, which isn't counted here. In HSE06's charge +2 and +1 a neighbouring O has moved into the vacant site and left its own, which makes another defect. So a level between such a charge and another joins two different defects. In HSE06 these atoms have left their sites in the clean stack, by up to 2.6 Å: in charge +1, O97; in charge 0, −1 and −2, O99. The energies and levels of such a charge include that rearrangement. A cell of twice the area moves HSE06's energy of charge −2 by +0.26 eV, so the values aren't converged to better than that.", "HSE06": 1.18, "HISS": 1.53, "TASK": 1.09, "r²SCAN": 0.93}, {"member": "25%: a vacancy of Si, 1.7 Å into the Si₀.₇₅Ge₀.₂₅ from interface 1, the upper (001) face of Si₀.₇₅Ge₀.₂₅ under SiO₂ (at Si85, which was bonded to three Si and one Ge), from the valence edge of Si₀.₇₅Ge₀.₂₅", "note": "In r²SCAN charge 0 lies 1.12 eV lower, by its relaxation alone, once the defect has moved to a site nearby, which isn't counted here. In r²SCAN charge −2 lies 0.12 eV lower, by its relaxation alone, once the defect has moved to a site nearby, which isn't counted here. In HSE06 these atoms have left their sites in the clean stack, by up to 2.4 Å: in charge 0, −1 and −2, O99. The energies and levels of such a charge include that rearrangement. A cell of twice the area moves HSE06's energy of charge −2 by +0.26 eV, so the values aren't converged to better than that.", "HSE06": 0.89, "HISS": 1.22, "TASK": 0.81, "r²SCAN": 0.66}, {"member": "50%: a vacancy of Ge, 1.7 Å into the Si₀.₅Ge₀.₅ from interface 1, the upper (001) face of Si₀.₅Ge₀.₅ under SiO₂ (at Ge85, which was bonded to four Si), from the valence edge of Si₀.₅Ge₀.₅", "note": "In HSE06's charge +1 every held start rebonded, so that the defect left the site at which it was made, or spread into the glass. A level to a charge that stayed includes that rearrangement, which needn't be undone when the carrier returns. In r²SCAN charge −2 lies 0.31 eV lower, by its relaxation alone, once the defect has moved to a site nearby, which isn't counted here. In HSE06 these atoms have left their sites in the clean stack, by up to 2.2 Å: in charge 0, −1 and −2, O99. The energies and levels of such a charge include that rearrangement. A cell of twice the area moves HSE06's energy of charge +1 by +0.35 eV and −2 by +0.31 eV, so the values aren't converged to better than that.", "HSE06": 0.68, "HISS": 1.0, "TASK": 0.67, "r²SCAN": 0.47}], "agreement": {"margin": 0.05, "HISS against HSE06": {"on_each_member's_sign": {"agree": 3, "disagree": 0}, "on_each_pair's_order": {"agree": 3, "disagree": 0}, "mean_difference": 0.333, "mean_absolute_difference_as_percent_of_the_mean_size": 36.4, "mean_absolute_difference_in_changes_between_members_as_percent_of_their_mean_size": 6.0}, "TASK against HSE06": {"on_each_member's_sign": {"agree": 3, "disagree": 0}, "on_each_pair's_order": {"agree": 3, "disagree": 0}, "mean_difference": -0.06, "mean_absolute_difference_as_percent_of_the_mean_size": 6.5, "mean_absolute_difference_in_changes_between_members_as_percent_of_their_mean_size": 16.0}, "r²SCAN against HSE06": {"on_each_member's_sign": {"agree": 3, "disagree": 0}, "on_each_pair's_order": {"agree": 3, "disagree": 0}, "mean_difference": -0.23, "mean_absolute_difference_as_percent_of_the_mean_size": 25.1, "mean_absolute_difference_in_changes_between_members_as_percent_of_their_mean_size": 8.0}}}, {"quantity": "the formation energy of charge +1, in eV, with atoms exchanged with their elements and the Fermi level at the valence edge that each member names", "methods_and_checks": ["Plane-wave PAW DFT, with waves that fade out about a cutoff of 510 eV and end at 561, the one k-point (¼, ¼, ¼) and 0.01 eV of Gaussian smearing. The meta-GGA r²SCAN and the screened hybrid HSE06 each relaxed all the atoms, at a fixed lattice. Each cell is a periodic stack of 200 to 350 atoms or so, and a charge's images are corrected for in a model of layered dielectrics. Each charge has the lowest form that a search found near that site with the charge kept at the defect. Where a level lies outside the stack's gap, one of its charges is only metastable, and may lie several eV over a form that gives its carrier to the bands. A layer's band edges are calculated apart, in the same functional on a k-mesh, and lined up by the potential at its inner atoms. They are the bulk material's, and lack a thin layer's confinement, though a monolayer's are those of the lone sheet. A crystal's have r²SCAN's shift from spin–orbit coupling, which nothing else has, and a glass's lie in the tails of its bands. Against 10 measured levels of dangling bonds at Si and SiC under SiO₂, HSE06 was 0.58 eV off on average (28% of the gap). That failed our check, as it did no better between like cases than predicting no change. On Si its +1/0 levels were on average 0.31 eV too low (28%), and its 0/−1 levels 0.13 eV too high (12%). On SiC those of a C adatom over a second-layer C, which may not be the measured centre, were 2.01 eV too high (62%). Against 46 measured levels of main-group defects in bulk crystals, placed in the middle of such stacks' channels, HSE06 gave a value for 43, and was 0.13 eV off on average (7% of the gap). That missed our marks, but beat predicting no change between like cases. Against 24 measured levels of transition metals placed likewise, HSE06 was 0.18 eV off on average (13% of the gap). That passed our check. Against 9 measured levels in insulators, which are less surely assigned, HSE06 gave a value for 7, and was 0.54 eV off on average (8% of the insulator's calculated gap), mostly too low. That missed our marks, but beat predicting no change between like cases. Against 36 measured valence offsets at insulators, HSE06 was 0.73 eV off on average (36% of their size), mostly too low. That missed our marks, but beat predicting no change between like cases. HSE06's isotropic hyperfine couplings were a median of 22% from 9 measured ones. That missed our marks, but beat predicting no change between like cases."], "members": [{"member": "0%: a vacancy of Si, 1.7 Å into the Si from interface 1, the upper (001) face of Si under SiO₂ (at Si85, which was bonded to four Si), from the valence edge of Si", "note": "In r²SCAN charge +1 lies 0.70 eV lower, by its relaxation alone, once the defect has moved to a site nearby, which isn't counted here. In HSE06's charge +2 and +1 a neighbouring O has moved into the vacant site and left its own, which makes another defect. So a level between such a charge and another joins two different defects. In HSE06 these atoms have left their sites in the clean stack, by up to 2.6 Å: in charge +1, O97; in charge 0, −1 and −2, O99. The energies and levels of such a charge include that rearrangement. A cell of twice the area moves HSE06's energy of charge −2 by +0.26 eV, so the values aren't converged to better than that.", "HSE06": 3.14, "HISS": 3.22, "r²SCAN": 3.35}, {"member": "25%: a vacancy of Si, 1.7 Å into the Si₀.₇₅Ge₀.₂₅ from interface 1, the upper (001) face of Si₀.₇₅Ge₀.₂₅ under SiO₂ (at Si85, which was bonded to three Si and one Ge), from the valence edge of Si₀.₇₅Ge₀.₂₅", "note": "In r²SCAN charge 0 lies 1.12 eV lower, by its relaxation alone, once the defect has moved to a site nearby, which isn't counted here. In r²SCAN charge −2 lies 0.12 eV lower, by its relaxation alone, once the defect has moved to a site nearby, which isn't counted here. In HSE06 these atoms have left their sites in the clean stack, by up to 2.4 Å: in charge 0, −1 and −2, O99. The energies and levels of such a charge include that rearrangement. A cell of twice the area moves HSE06's energy of charge −2 by +0.26 eV, so the values aren't converged to better than that.", "HSE06": 3.59, "HISS": 3.83, "r²SCAN": 3.66}, {"member": "50%: a vacancy of Ge, 1.7 Å into the Si₀.₅Ge₀.₅ from interface 1, the upper (001) face of Si₀.₅Ge₀.₅ under SiO₂ (at Ge85, which was bonded to four Si), from the valence edge of Si₀.₅Ge₀.₅", "note": "In HSE06's charge +1 every held start rebonded, so that the defect left the site at which it was made, or spread into the glass. A level to a charge that stayed includes that rearrangement, which needn't be undone when the carrier returns. In r²SCAN charge −2 lies 0.31 eV lower, by its relaxation alone, once the defect has moved to a site nearby, which isn't counted here. In HSE06 these atoms have left their sites in the clean stack, by up to 2.2 Å: in charge 0, −1 and −2, O99. The energies and levels of such a charge include that rearrangement. A cell of twice the area moves HSE06's energy of charge +1 by +0.35 eV and −2 by +0.31 eV, so the values aren't converged to better than that.", "HSE06": 3.56, "HISS": 4.05, "r²SCAN": 3.5}], "agreement": {"margin": 0.05, "all methods": {"on_each_member's_sign": {"agree": 3, "disagree": 0}, "on_each_pair's_order": {"agree": 2, "disagree": 1}}, "HISS against HSE06": {"on_each_member's_sign": {"agree": 3, "disagree": 0}, "on_each_pair's_order": {"agree": 2, "disagree": 0, "too_close_to_tell": 1}, "mean_difference": 0.27, "mean_absolute_difference_as_percent_of_the_mean_size": 7.9, "mean_absolute_difference_in_changes_between_members_as_percent_of_their_mean_size": 91.1}, "r²SCAN against HSE06": {"on_each_member's_sign": {"agree": 3, "disagree": 0}, "on_each_pair's_order": {"agree": 2, "disagree": 0, "too_close_to_tell": 1}, "mean_difference": 0.0733, "mean_absolute_difference_as_percent_of_the_mean_size": 3.3, "mean_absolute_difference_in_changes_between_members_as_percent_of_their_mean_size": 60.0}}}, {"quantity": "the formation energy of charge 0, in eV, with atoms exchanged with their elements", "methods_and_checks": ["Plane-wave PAW DFT, with waves that fade out about a cutoff of 510 eV and end at 561, the one k-point (¼, ¼, ¼) and 0.01 eV of Gaussian smearing. The meta-GGA r²SCAN and the screened hybrid HSE06 each relaxed all the atoms, at a fixed lattice. Each cell is a periodic stack of 200 to 350 atoms or so, and a charge's images are corrected for in a model of layered dielectrics. Each charge has the lowest form that a search found near that site with the charge kept at the defect. Where a level lies outside the stack's gap, one of its charges is only metastable, and may lie several eV over a form that gives its carrier to the bands. A layer's band edges are calculated apart, in the same functional on a k-mesh, and lined up by the potential at its inner atoms. They are the bulk material's, and lack a thin layer's confinement, though a monolayer's are those of the lone sheet. A crystal's have r²SCAN's shift from spin–orbit coupling, which nothing else has, and a glass's lie in the tails of its bands. Against 10 measured levels of dangling bonds at Si and SiC under SiO₂, HSE06 was 0.58 eV off on average (28% of the gap). That failed our check, as it did no better between like cases than predicting no change. On Si its +1/0 levels were on average 0.31 eV too low (28%), and its 0/−1 levels 0.13 eV too high (12%). On SiC those of a C adatom over a second-layer C, which may not be the measured centre, were 2.01 eV too high (62%). Against 46 measured levels of main-group defects in bulk crystals, placed in the middle of such stacks' channels, HSE06 gave a value for 43, and was 0.13 eV off on average (7% of the gap). That missed our marks, but beat predicting no change between like cases. Against 24 measured levels of transition metals placed likewise, HSE06 was 0.18 eV off on average (13% of the gap). That passed our check. Against 9 measured levels in insulators, which are less surely assigned, HSE06 gave a value for 7, and was 0.54 eV off on average (8% of the insulator's calculated gap), mostly too low. That missed our marks, but beat predicting no change between like cases. Against 36 measured valence offsets at insulators, HSE06 was 0.73 eV off on average (36% of their size), mostly too low. That missed our marks, but beat predicting no change between like cases. HSE06's isotropic hyperfine couplings were a median of 22% from 9 measured ones. That missed our marks, but beat predicting no change between like cases."], "members": [{"member": "0%: a vacancy of Si, 1.7 Å into the Si from interface 1, the upper (001) face of Si under SiO₂ (at Si85, which was bonded to four Si), from the valence edge of Si", "note": "In r²SCAN charge +1 lies 0.70 eV lower, by its relaxation alone, once the defect has moved to a site nearby, which isn't counted here. In HSE06's charge +2 and +1 a neighbouring O has moved into the vacant site and left its own, which makes another defect. So a level between such a charge and another joins two different defects. In HSE06 these atoms have left their sites in the clean stack, by up to 2.6 Å: in charge +1, O97; in charge 0, −1 and −2, O99. The energies and levels of such a charge include that rearrangement. A cell of twice the area moves HSE06's energy of charge −2 by +0.26 eV, so the values aren't converged to better than that.", "HSE06": 3.53, "HISS": 3.95, "r²SCAN": 3.39}, {"member": "25%: a vacancy of Si, 1.7 Å into the Si₀.₇₅Ge₀.₂₅ from interface 1, the upper (001) face of Si₀.₇₅Ge₀.₂₅ under SiO₂ (at Si85, which was bonded to three Si and one Ge), from the valence edge of Si₀.₇₅Ge₀.₂₅", "note": "In r²SCAN charge 0 lies 1.12 eV lower, by its relaxation alone, once the defect has moved to a site nearby, which isn't counted here. In r²SCAN charge −2 lies 0.12 eV lower, by its relaxation alone, once the defect has moved to a site nearby, which isn't counted here. In HSE06 these atoms have left their sites in the clean stack, by up to 2.4 Å: in charge 0, −1 and −2, O99. The energies and levels of such a charge include that rearrangement. A cell of twice the area moves HSE06's energy of charge −2 by +0.26 eV, so the values aren't converged to better than that.", "HSE06": 3.28, "HISS": 3.71, "r²SCAN": 3.16}, {"member": "50%: a vacancy of Ge, 1.7 Å into the Si₀.₅Ge₀.₅ from interface 1, the upper (001) face of Si₀.₅Ge₀.₅ under SiO₂ (at Ge85, which was bonded to four Si), from the valence edge of Si₀.₅Ge₀.₅", "note": "In HSE06's charge +1 every held start rebonded, so that the defect left the site at which it was made, or spread into the glass. A level to a charge that stayed includes that rearrangement, which needn't be undone when the carrier returns. In r²SCAN charge −2 lies 0.31 eV lower, by its relaxation alone, once the defect has moved to a site nearby, which isn't counted here. In HSE06 these atoms have left their sites in the clean stack, by up to 2.2 Å: in charge 0, −1 and −2, O99. The energies and levels of such a charge include that rearrangement. A cell of twice the area moves HSE06's energy of charge +1 by +0.35 eV and −2 by +0.31 eV, so the values aren't converged to better than that.", "HSE06": 3.09, "HISS": 3.56, "r²SCAN": 3.03}], "agreement": {"margin": 0.05, "all methods": {"on_each_member's_sign": {"agree": 3, "disagree": 0}, "on_each_pair's_order": {"agree": 3, "disagree": 0}}, "HISS against HSE06": {"on_each_member's_sign": {"agree": 3, "disagree": 0}, "on_each_pair's_order": {"agree": 3, "disagree": 0}, "mean_difference": 0.44, "mean_absolute_difference_as_percent_of_the_mean_size": 13.3, "mean_absolute_difference_in_changes_between_members_as_percent_of_their_mean_size": 11.4}, "r²SCAN against HSE06": {"on_each_member's_sign": {"agree": 3, "disagree": 0}, "on_each_pair's_order": {"agree": 3, "disagree": 0}, "mean_difference": -0.107, "mean_absolute_difference_as_percent_of_the_mean_size": 3.2, "mean_absolute_difference_in_changes_between_members_as_percent_of_their_mean_size": 18.2}}}, {"quantity": "the formation energy of charge −1, in eV, with atoms exchanged with their elements and the Fermi level at the valence edge that each member names", "methods_and_checks": ["Plane-wave PAW DFT, with waves that fade out about a cutoff of 510 eV and end at 561, the one k-point (¼, ¼, ¼) and 0.01 eV of Gaussian smearing. The meta-GGA r²SCAN and the screened hybrid HSE06 each relaxed all the atoms, at a fixed lattice. Each cell is a periodic stack of 200 to 350 atoms or so, and a charge's images are corrected for in a model of layered dielectrics. Each charge has the lowest form that a search found near that site with the charge kept at the defect. Where a level lies outside the stack's gap, one of its charges is only metastable, and may lie several eV over a form that gives its carrier to the bands. A layer's band edges are calculated apart, in the same functional on a k-mesh, and lined up by the potential at its inner atoms. They are the bulk material's, and lack a thin layer's confinement, though a monolayer's are those of the lone sheet. A crystal's have r²SCAN's shift from spin–orbit coupling, which nothing else has, and a glass's lie in the tails of its bands. Against 10 measured levels of dangling bonds at Si and SiC under SiO₂, HSE06 was 0.58 eV off on average (28% of the gap). That failed our check, as it did no better between like cases than predicting no change. On Si its +1/0 levels were on average 0.31 eV too low (28%), and its 0/−1 levels 0.13 eV too high (12%). On SiC those of a C adatom over a second-layer C, which may not be the measured centre, were 2.01 eV too high (62%). Against 46 measured levels of main-group defects in bulk crystals, placed in the middle of such stacks' channels, HSE06 gave a value for 43, and was 0.13 eV off on average (7% of the gap). That missed our marks, but beat predicting no change between like cases. Against 24 measured levels of transition metals placed likewise, HSE06 was 0.18 eV off on average (13% of the gap). That passed our check. Against 9 measured levels in insulators, which are less surely assigned, HSE06 gave a value for 7, and was 0.54 eV off on average (8% of the insulator's calculated gap), mostly too low. That missed our marks, but beat predicting no change between like cases. Against 36 measured valence offsets at insulators, HSE06 was 0.73 eV off on average (36% of their size), mostly too low. That missed our marks, but beat predicting no change between like cases. HSE06's isotropic hyperfine couplings were a median of 22% from 9 measured ones. That missed our marks, but beat predicting no change between like cases."], "members": [{"member": "0%: a vacancy of Si, 1.7 Å into the Si from interface 1, the upper (001) face of Si under SiO₂ (at Si85, which was bonded to four Si), from the valence edge of Si", "note": "In r²SCAN charge +1 lies 0.70 eV lower, by its relaxation alone, once the defect has moved to a site nearby, which isn't counted here. In HSE06's charge +2 and +1 a neighbouring O has moved into the vacant site and left its own, which makes another defect. So a level between such a charge and another joins two different defects. In HSE06 these atoms have left their sites in the clean stack, by up to 2.6 Å: in charge +1, O97; in charge 0, −1 and −2, O99. The energies and levels of such a charge include that rearrangement. A cell of twice the area moves HSE06's energy of charge −2 by +0.26 eV, so the values aren't converged to better than that.", "HSE06": 4.18, "HISS": 4.78, "r²SCAN": 3.78}, {"member": "25%: a vacancy of Si, 1.7 Å into the Si₀.₇₅Ge₀.₂₅ from interface 1, the upper (001) face of Si₀.₇₅Ge₀.₂₅ under SiO₂ (at Si85, which was bonded to three Si and one Ge), from the valence edge of Si₀.₇₅Ge₀.₂₅", "note": "In r²SCAN charge 0 lies 1.12 eV lower, by its relaxation alone, once the defect has moved to a site nearby, which isn't counted here. In r²SCAN charge −2 lies 0.12 eV lower, by its relaxation alone, once the defect has moved to a site nearby, which isn't counted here. In HSE06 these atoms have left their sites in the clean stack, by up to 2.4 Å: in charge 0, −1 and −2, O99. The energies and levels of such a charge include that rearrangement. A cell of twice the area moves HSE06's energy of charge −2 by +0.26 eV, so the values aren't converged to better than that.", "HSE06": 3.68, "HISS": 4.27, "r²SCAN": 3.3}, {"member": "50%: a vacancy of Ge, 1.7 Å into the Si₀.₅Ge₀.₅ from interface 1, the upper (001) face of Si₀.₅Ge₀.₅ under SiO₂ (at Ge85, which was bonded to four Si), from the valence edge of Si₀.₅Ge₀.₅", "note": "In HSE06's charge +1 every held start rebonded, so that the defect left the site at which it was made, or spread into the glass. A level to a charge that stayed includes that rearrangement, which needn't be undone when the carrier returns. In r²SCAN charge −2 lies 0.31 eV lower, by its relaxation alone, once the defect has moved to a site nearby, which isn't counted here. In HSE06 these atoms have left their sites in the clean stack, by up to 2.2 Å: in charge 0, −1 and −2, O99. The energies and levels of such a charge include that rearrangement. A cell of twice the area moves HSE06's energy of charge +1 by +0.35 eV and −2 by +0.31 eV, so the values aren't converged to better than that.", "HSE06": 3.33, "HISS": 3.98, "r²SCAN": 3.03}], "agreement": {"margin": 0.05, "all methods": {"on_each_member's_sign": {"agree": 3, "disagree": 0}, "on_each_pair's_order": {"agree": 3, "disagree": 0}}, "HISS against HSE06": {"on_each_member's_sign": {"agree": 3, "disagree": 0}, "on_each_pair's_order": {"agree": 3, "disagree": 0}, "mean_difference": 0.613, "mean_absolute_difference_as_percent_of_the_mean_size": 16.4, "mean_absolute_difference_in_changes_between_members_as_percent_of_their_mean_size": 7.1}, "r²SCAN against HSE06": {"on_each_member's_sign": {"agree": 3, "disagree": 0}, "on_each_pair's_order": {"agree": 3, "disagree": 0}, "mean_difference": -0.36, "mean_absolute_difference_as_percent_of_the_mean_size": 9.7, "mean_absolute_difference_in_changes_between_members_as_percent_of_their_mean_size": 11.8}}}, {"quantity": "the formation energy of charge −2, in eV, with atoms exchanged with their elements and the Fermi level at the valence edge that each member names", "methods_and_checks": ["Plane-wave PAW DFT, with waves that fade out about a cutoff of 510 eV and end at 561, the one k-point (¼, ¼, ¼) and 0.01 eV of Gaussian smearing. The meta-GGA r²SCAN and the screened hybrid HSE06 each relaxed all the atoms, at a fixed lattice. Each cell is a periodic stack of 200 to 350 atoms or so, and a charge's images are corrected for in a model of layered dielectrics. Each charge has the lowest form that a search found near that site with the charge kept at the defect. Where a level lies outside the stack's gap, one of its charges is only metastable, and may lie several eV over a form that gives its carrier to the bands. A layer's band edges are calculated apart, in the same functional on a k-mesh, and lined up by the potential at its inner atoms. They are the bulk material's, and lack a thin layer's confinement, though a monolayer's are those of the lone sheet. A crystal's have r²SCAN's shift from spin–orbit coupling, which nothing else has, and a glass's lie in the tails of its bands. Against 10 measured levels of dangling bonds at Si and SiC under SiO₂, HSE06 was 0.58 eV off on average (28% of the gap). That failed our check, as it did no better between like cases than predicting no change. On Si its +1/0 levels were on average 0.31 eV too low (28%), and its 0/−1 levels 0.13 eV too high (12%). On SiC those of a C adatom over a second-layer C, which may not be the measured centre, were 2.01 eV too high (62%). Against 46 measured levels of main-group defects in bulk crystals, placed in the middle of such stacks' channels, HSE06 gave a value for 43, and was 0.13 eV off on average (7% of the gap). That missed our marks, but beat predicting no change between like cases. Against 24 measured levels of transition metals placed likewise, HSE06 was 0.18 eV off on average (13% of the gap). That passed our check. Against 9 measured levels in insulators, which are less surely assigned, HSE06 gave a value for 7, and was 0.54 eV off on average (8% of the insulator's calculated gap), mostly too low. That missed our marks, but beat predicting no change between like cases. Against 36 measured valence offsets at insulators, HSE06 was 0.73 eV off on average (36% of their size), mostly too low. That missed our marks, but beat predicting no change between like cases. HSE06's isotropic hyperfine couplings were a median of 22% from 9 measured ones. That missed our marks, but beat predicting no change between like cases."], "members": [{"member": "0%: a vacancy of Si, 1.7 Å into the Si from interface 1, the upper (001) face of Si under SiO₂ (at Si85, which was bonded to four Si), from the valence edge of Si", "note": "In r²SCAN charge +1 lies 0.70 eV lower, by its relaxation alone, once the defect has moved to a site nearby, which isn't counted here. In HSE06's charge +2 and +1 a neighbouring O has moved into the vacant site and left its own, which makes another defect. So a level between such a charge and another joins two different defects. In HSE06 these atoms have left their sites in the clean stack, by up to 2.6 Å: in charge +1, O97; in charge 0, −1 and −2, O99. The energies and levels of such a charge include that rearrangement. A cell of twice the area moves HSE06's energy of charge −2 by +0.26 eV, so the values aren't converged to better than that.", "HSE06": 5.36, "HISS": 6.32, "r²SCAN": 4.71}, {"member": "25%: a vacancy of Si, 1.7 Å into the Si₀.₇₅Ge₀.₂₅ from interface 1, the upper (001) face of Si₀.₇₅Ge₀.₂₅ under SiO₂ (at Si85, which was bonded to three Si and one Ge), from the valence edge of Si₀.₇₅Ge₀.₂₅", "note": "In r²SCAN charge 0 lies 1.12 eV lower, by its relaxation alone, once the defect has moved to a site nearby, which isn't counted here. In r²SCAN charge −2 lies 0.12 eV lower, by its relaxation alone, once the defect has moved to a site nearby, which isn't counted here. In HSE06 these atoms have left their sites in the clean stack, by up to 2.4 Å: in charge 0, −1 and −2, O99. The energies and levels of such a charge include that rearrangement. A cell of twice the area moves HSE06's energy of charge −2 by +0.26 eV, so the values aren't converged to better than that.", "HSE06": 4.57, "HISS": 5.49, "r²SCAN": 3.96}, {"member": "50%: a vacancy of Ge, 1.7 Å into the Si₀.₅Ge₀.₅ from interface 1, the upper (001) face of Si₀.₅Ge₀.₅ under SiO₂ (at Ge85, which was bonded to four Si), from the valence edge of Si₀.₅Ge₀.₅", "note": "In HSE06's charge +1 every held start rebonded, so that the defect left the site at which it was made, or spread into the glass. A level to a charge that stayed includes that rearrangement, which needn't be undone when the carrier returns. In r²SCAN charge −2 lies 0.31 eV lower, by its relaxation alone, once the defect has moved to a site nearby, which isn't counted here. In HSE06 these atoms have left their sites in the clean stack, by up to 2.2 Å: in charge 0, −1 and −2, O99. The energies and levels of such a charge include that rearrangement. A cell of twice the area moves HSE06's energy of charge +1 by +0.35 eV and −2 by +0.31 eV, so the values aren't converged to better than that.", "HSE06": 4.0, "HISS": 4.98, "r²SCAN": 3.5}], "agreement": {"margin": 0.05, "all methods": {"on_each_member's_sign": {"agree": 3, "disagree": 0}, "on_each_pair's_order": {"agree": 3, "disagree": 0}}, "HISS against HSE06": {"on_each_member's_sign": {"agree": 3, "disagree": 0}, "on_each_pair's_order": {"agree": 3, "disagree": 0}, "mean_difference": 0.953, "mean_absolute_difference_as_percent_of_the_mean_size": 20.5, "mean_absolute_difference_in_changes_between_members_as_percent_of_their_mean_size": 4.4}, "r²SCAN against HSE06": {"on_each_member's_sign": {"agree": 3, "disagree": 0}, "on_each_pair's_order": {"agree": 3, "disagree": 0}, "mean_difference": -0.587, "mean_absolute_difference_as_percent_of_the_mean_size": 12.6, "mean_absolute_difference_in_changes_between_members_as_percent_of_their_mean_size": 11.0}}}]}